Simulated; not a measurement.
{"property": "formation energy and charge levels of a defect in a 2D semiconductor or insulator", "host": "monolayer MoS₂ (2H)", "formula": "MoS2", "defect": "Pd on a site of S", "symbol": "Pd_S", "series": ["Atoms on a site of S, in monolayer MoS₂, with what is put in changing", "Monolayers with Pd on the site of an anion, with the host changing"], "method": "Plane-wave PAW DFT in our DFT code, on a free-standing monolayer that repeats only in its plane, with no symmetry and no vibrations. r²SCAN+rVV10 made 65 rough relaxations in a cell of 48 sites at one k-point, from different sites, remade bonds, random moves and net spins, and from the lowest neutral shapes among 120 relaxations in the learned potential PET-MAD and in another. r²SCAN+rVV10 relaxed the lowest few at each charge in the main cell of 108 sites at Γ, and HSE06, which has no dispersion here, relaxed the lowest few of those, and each charge's shape at the next. r²SCAN+rVV10 also tried HSE06's lowest. rev-vdW-DF2 relaxed only r²SCAN+rVV10's lowest, or failing that HSE06's. Each of these three functionals has its own lattice, which is held. Forces were brought under 0.025 eV/Å. The charges from −2 to +2 were tried. The screened hybrid is a single point on HSE06's structure. It is r²SCAN with a share of exact exchange that follows the sheet's calculated screening, from 6% at short range to 100% at long range. Spin–orbit coupling is only in the values that name it, which are single points with any moment along the normal. Each listed charge's lowest state in the main cell was tested by our DFT code's search for lower electronic states. A charged cell is corrected to a lone defect by our own form of the dielectric-slab correction (after Komsa and others, Phys. Rev. X 4, 031044), with r²SCAN+rVV10's static polarisabilities and the far atoms' potentials.", "lab_check_and_known_error": "This kind missed its lab check for levels, sites and ionisation energies, and passed it for the type of doping. The levels were measured by tunnelling in Mo and W dichalcogenides on substrates, while these sheets are free, and are themselves uncertain by 0.1 to 0.35 eV. With spin–orbit shifts added, HSE06's one-electron levels missed 21 measured depths by 0.30 eV on average (14% of the gap, against a mark of 10%), mostly by being shallower, and ordered 87% of clearly different pairs rightly. Its charge transition levels missed 12 by 0.29 eV (15%), the screened hybrid's by 0.27 (14%), and both ordered only 55% rightly. HSE06 had the measured type of doping in 24 of 26 cases, and the site, shape or spin in 10 of 14, some of them measured on thicker crystals, and two hosts' ionisation energies missed by 3% on average. Before doubtful measurements were set aside those were 25 of 29, 10 of 15 and, for three hosts, 6%. No formation energy was checked against a measurement. In r²SCAN+rVV10, and mostly in Mo and W dichalcogenides, a cell about twice as large moved formation energies and levels by 0.02 eV on average (under 1% of the mean energy or gap), though a shallow carrier's can move by 0.2. In that functional VASP repeated 49 formation energies to 0.02 eV on average (0.7% of their mean size), and 99 levels to under 0.01 eV (0.3% of the gap). In 59 cases from across this kind, a search with three times the starts found an HSE06 state that was over 0.1 eV lower (4% of a typical gap) at 10 of 195 charges, by up to 0.85 eV, though at none in a Mo or W dichalcogenide.", "definitions": "A defect counts as named while its guests stay near their sites and no other atom leaves its own by most of a bond. Other defects of the same atoms, such as swaps, weren't searched in full. Charge transition levels are thermodynamic, between the lowest shapes and spins found at each charge, and include the weakly screened energy of charging a sheet in vacuum. Of the band gaps, only the screened hybrid's and G₀W₀'s have that energy too, so a level just beyond another method's edge (a negative depth) can be inside a free sheet's gap. The screened hybrid's depths can be a few tenths of an eV too large, as its gap is mostly wider than G₀W₀'s and lacks spin–orbit coupling. A substrate or a dielectric would narrow the gap, and make donors and acceptors shallower. A carrier spreads over the cell if its mean weight on the outer half of the atoms is over 60% of that on all. A charge that is only such a carrier isn't counted, and a method that doesn't hold a charge has no value for its levels. A defect that is positive at mid-gap acts as a donor, and one that is negative as an acceptor, while a neutral one may still be a deep trap. There two charges are given where a level lies within 0.1 eV, and a neutral defect's spread carrier counts as given up. The screening length is 2π times the in-plane polarisability. One-electron levels are Kohn–Sham eigenvalues above that method's valence band, aligned by the far atoms with no charge correction. They're among the ten bands on either side of the last filled one, less those that spread over the cell. Without spin or spin–orbit coupling each holds two electrons. HSE06's solid reservoirs have r²SCAN+rVV10's cells, which are scaled to its own minimum unless they hold layers, chains or molecules. In a limit that is rich in one of the host's elements, the monolayer sets the other's, and no further compound is considered. A method in which the monolayer is unstable against its elements has no such limits. Heights count from the bent sheet, and nearest atoms are in Å from the defect's middle, with z along the normal. Moments are Hirshfeld's. A small v is a vacancy.", "notes": ["HSE06 suits metals poorly, so its formation energies that rest on metallic Pd are less sure, though the levels don't rest on that. In HSE06, r²SCAN+rVV10 and rev-vdW-DF2 that metal has a cohesion of about 3.0, 4.4 and 4.0 eV an atom.", "At the charge +2, r²SCAN+rVV10 didn't hold a further hole at the defect.", "At the charge +1, HSE06 didn't hold a further hole at the defect.", "In r²SCAN+rVV10 the level to the charge -2 lies well inside the conduction band, and isn't listed.", "In HSE06 the charge -1 is stable over less than 0.15 eV, which is within the method's error."], "host_values": {"lattice_constants_Å": {"HSE06": [3.15], "r²SCAN+rVV10": [3.172], "rev-vdW-DF2": [3.17]}, "bonds_in_HSE06_Å": {"Mo–S": [2.39]}, "band_gap_eV": {"HSE06": 2.22, "screened hybrid": 2.75, "r²SCAN+rVV10": 1.77, "rev-vdW-DF2": 1.73, "r²SCAN+rVV10 with spin–orbit coupling": 1.73, "G₀W₀ from r²SCAN, on HSE06's structure": 2.49}, "valence_band_from_the_vacuum_eV": {"HSE06": -6.38, "screened hybrid": -6.66, "r²SCAN+rVV10": -6.16, "rev-vdW-DF2": -6.16, "r²SCAN+rVV10 with spin–orbit coupling": -6.12}, "static_screening_length_in_r²SCAN+rVV10_Å": 42.2, "formation_energy_eV_per_formula_unit": {"HSE06": -2.92, "r²SCAN+rVV10": -2.78, "rev-vdW-DF2": -2.68}}, "formation_energy_when_neutral_eV": {"from fcc Pd and α-S": {"HSE06": 2.38, "r²SCAN+rVV10": 2.84, "rev-vdW-DF2": 2.68}, "on the two limits": "They are lower bounds, since a guest's own compounds with the host's elements may form first, which can raise them by several eV.", "Mo-rich, with Pd from fcc Pd": {"HSE06": 0.92, "r²SCAN+rVV10": 1.46, "rev-vdW-DF2": 1.34}, "S-rich, with Pd from fcc Pd": {"HSE06": 2.38, "r²SCAN+rVV10": 2.84, "rev-vdW-DF2": 2.68}}, "charge_with_the_Fermi_level_at_mid_gap": {"HSE06": "0", "screened hybrid": "0", "r²SCAN+rVV10": "0", "rev-vdW-DF2": "0"}, "charges_stable_within_the_gap": {"HSE06": [0, -1], "screened hybrid": [0, -1]}, "charge_transition_levels": [{"transition": "(0/-1)", "from_the_vacuum_eV": {"HSE06": -4.23, "screened hybrid": -4.22, "r²SCAN+rVV10": -4.26, "rev-vdW-DF2": -4.29, "r²SCAN+rVV10 with spin–orbit coupling": -4.26}, "above_the_valence_band_eV": {"HSE06": 2.15, "screened hybrid": 2.44, "r²SCAN+rVV10": 1.9, "rev-vdW-DF2": 1.87, "r²SCAN+rVV10 with spin–orbit coupling": 1.86}, "below_the_conduction_band_eV": {"HSE06": 0.08, "screened hybrid": 0.31, "r²SCAN+rVV10": -0.13, "rev-vdW-DF2": -0.14, "r²SCAN+rVV10 with spin–orbit coupling": -0.13}}], "agreement_of_the_methods": "HSE06, r²SCAN+rVV10 and rev-vdW-DF2 agree on the sign of the formation energy from the elements, and span 0.46 eV, or 16% of the largest. HSE06, screened hybrid, r²SCAN+rVV10 and rev-vdW-DF2 agree on its charge at mid-gap. From the vacuum, the 4 functionals' (0/-1) levels span 0.07 eV, or 3% of HSE06's gap.", "states": [{"charge": 0, "method": "HSE06", "net_spin_μB": 0, "structure": "One Pd lies 0.37 Å outwards from a site of S, with 3 Mo at 2.66 Å.", "Bader_charges_e": ["Pd -0.17"], "one_electron_levels_in_the_gap_eV": {"HSE06": ["2.05 (×2): empty, 63% on Mo, 24% on S, 12% on Pd"], "r²SCAN+rVV10 with spin–orbit coupling": ["1.52 (×4): empty"]}, "nearest_atoms": ["Pd 0.00 0.00 1.88", "Mo 0.00 -1.81 -0.08", "Mo -1.57 0.91 -0.08", "Mo 1.57 0.90 -0.08", "S 1.55 -2.67 1.50", "S 3.08 0.00 1.50", "S 1.54 2.67 1.50", "S -3.09 0.00 1.50", "S -1.55 -2.67 1.50", "S -1.54 2.67 1.50", "S 0.00 0.00 -1.60"]}, {"charge": -1, "method": "HSE06", "net_spin_μB": 1, "structure": "One Pd lies 0.36 Å outwards from a site of S, with 3 Mo at 2.64 and 2.70 (×2) Å.", "largest_moments_μB": ["Mo 0.39", "Mo 0.36", "Pd 0.15", "Mo -0.09"], "Bader_charges_e": ["Pd -0.20"], "one_electron_levels_in_the_gap_eV": {"HSE06": ["0.14: up, filled, 53% on Mo, 29% on S, 18% on Pd", "1.48: up, filled, 60% on Mo, 25% on S, 16% on Pd", "0.12: down, filled, 60% on Mo, 25% on S, 15% on Pd", "0.20: down, filled, 54% on Mo, 30% on S, 16% on Pd"], "r²SCAN+rVV10 with spin–orbit coupling": ["0.01: filled", "0.06: filled", "0.11: filled", "0.20: filled", "0.25: filled", "1.48: filled", "1.68: empty"]}, "charge_correction_eV": 0.73, "nearest_atoms": ["Pd 0.00 0.00 1.86", "Mo 0.00 -1.80 -0.07", "Mo 1.61 0.89 -0.11", "Mo -1.62 0.89 -0.11", "S 1.55 2.66 1.48", "S -1.55 -2.66 1.50", "S -1.55 2.66 1.48", "S 1.55 -2.66 1.50", "S 3.10 -0.01 1.50", "S -3.11 -0.01 1.50", "S 0.00 0.01 -1.61"]}], "run_times": ["r²SCAN+rVV10 single point in our DFT code (48 atoms): 16 s on 4 vCPUs (AMD EPYC).", "r²SCAN+rVV10 rough relaxations of the search, up to eight in turn, in our DFT code, 14 runs (48 atoms): 45 to 1,010 s each on 4 vCPUs (AMD EPYC, Intel Xeon).", "relaxations with a learned potential, and not DFT (48 atoms): 7 s on one shared H100.", "relaxations with the learned potential PET-MAD, and not DFT (48 atoms): 101 s on 16 vCPUs (AMD EPYC).", "r²SCAN+rVV10 single point in our DFT code, 4 runs (108 atoms): 25 to 93 s each on 16 vCPUs (AMD EPYC).", "r²SCAN+rVV10 relaxation in our DFT code, 6 runs (108 atoms): 55 to 443 s each on 16 vCPUs (AMD EPYC, Intel Xeon).", "HSE06 single point in our DFT code (108 atoms): 13 s on one H200.", "HSE06 relaxation in our DFT code, 2 runs (108 atoms): 10 to 23 s each on one H200.", "HSE06 relaxation in our DFT code (108 atoms): 35 s on one H100.", "HSE06 search for a lower electronic state in our DFT code, 2 runs (108 atoms): 35 to 41 s each on one H200.", "r²SCAN+rVV10 search for a lower electronic state in our DFT code, 2 runs (108 atoms): 486 to 576 s each on 16 vCPUs (Intel Xeon).", "screened hybrid single point in our DFT code (108 atoms): 22 s on one H200.", "screened hybrid single point with a search for a lower electronic state in our DFT code, 2 runs (108 atoms): 33 to 86 s each on one H200.", "rev-vdW-DF2 single point in our DFT code (108 atoms): 21 s on 16 vCPUs (AMD EPYC).", "rev-vdW-DF2 relaxation with a search for a lower electronic state in our DFT code, 2 runs (108 atoms): 58 to 220 s each on 16 vCPUs (AMD EPYC).", "r²SCAN+rVV10 spin–orbit single point in our DFT code (108 atoms): 10 s on one H200.", "r²SCAN+rVV10 spin–orbit single point with a search for a lower electronic state in our DFT code, 2 runs (108 atoms): 19 to 33 s each on one H200."]}